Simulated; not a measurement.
{"material": "amorphous SiO₂/largely crystalline HfO₂ with an oxide layer of Yb", "family": "dipole layers between amorphous silica and largely crystalline hafnia", "design": {"dopant": "Yb", "codopant": null, "share": 50}, "added_cations_1e14_per_cm2": {"Yb": 7.26}, "method": "Learned potentials made this structure. NEP89 quenched the two films, and PET-MAD relaxed them, and then, with every mass set to 25 u, melted the middle of the stack at 5000 K, held it at 3200 K for 4.5 ps, cooled it to 1400 K in 9 ps and then to 100 K, and relaxed it. r²SCAN in VASP at 420 eV (PAW, Γ point, dipole correction) then relaxed it for up to 12 steps, towards 0.12 eV/Å. Atoms tagged 0 stayed where the potentials put them, and those tagged 2 moved as one body. A threshold shift is the vacuum step of a blank, which is the same stack with a layer of HfO₂, less this stack's. The learned potential is poor for open 4f shells, so it melted Lu in place of Yb, and only the DFT relaxation tells the two apart. There Yb is trivalent, with its 4f electrons held in the core, so their levels are left out of the gap. Our DFT code has no PAW file of Eu, Gd or Yb with 4f in the core, so VASP calculated these cells. The undoped ones are our DFT code's.", "check_against_measurements": "This method missed its check: for six elements, differences between mean shifts were 0.32 V off, where 0.25 was allowed and predicting no change gives 0.44. That supports a large change's direction, and not its size. The other quantities are unchecked. No measured shift was compared for Yb.", "limits": "There is no silicon channel, gate metal or fixed charge, and the layer was put at the interface by hand. The potentials have no explicit long-range electrostatics. PET-MAD's energies favour large dipoles more than r²SCAN's do, so it probably exaggerates differences between layers. The slab's free faces can set its gap. The melt's height is fixed by an assumed volume for each oxide, which the added thickness mostly repeats.", "note": "This is one small glass. Its step scatters from glass to glass by 0.6 to 1.2 V, depending on the layer, so only the mean of many is a prediction. A state's shares are of its weight inside VASP's PAW spheres, and another division would give other shares.", "zero_of_the_shifts": "The blank only adds HfO₂ to HfO₂, which should shift nothing, yet its vacuum step lies 0.26 ± 0.05 V from that of the stack with no layer, for an unknown cause. So the zero of these shifts is unsure by about that much, and those from the blank were mostly more negative than the measured ones.", "threshold_shift_of_all_cells_V": {"mean": -0.272, "standard_error": 0.088, "cells": 127, "mean_from_the_stack_with_no_layer": -0.004}, "r2SCAN": {"vacuum_step_hafnia_less_silica_eV": -1.599, "slab_gap_eV": 3.984, "highest_filled_state_shares": {"O": 0.94, "Si": 0.01, "Hf": 0.0, "Yb": 0.04}, "lowest_empty_state_shares": {"O": 0.15, "Si": 0.0, "Hf": 0.84, "Yb": 0.0}, "threshold_shift_V": -0.325, "largest_force_left_eV_per_angstrom": 0.196, "dopants": {"Yb": {"effective_coordination_number": 5.66, "oxygen_bond_angstrom": 2.226, "share_of_its_oxygens_on_Si": 0.39, "share_of_its_oxygens_on_Hf": 0.65}}, "Si_O_Si_bridges": 40, "oxygens_on_one_Si": 15, "O_O_bonds": 0}, "structure_from_the_learned_potentials": {"cell_angstrom": [10.5, 10.5, 29.0], "elements": "O O O O O Si O Si O O O O Si O Si O Si O Si O O O O Si O Si Si Si O Si O O O Si O Si Si O Si Si O O Si O O Si O Si O O O O O O O Si Si O O O O Si O O O O O O Si O O Si O O O O Hf O Hf Hf Hf Hf O O O O O O O Hf O O O O O O Hf O Hf Hf O O O O O O Hf O O O O Hf O Hf O O O Hf O Hf O O O O Hf O O O O O Hf Hf Hf O O Hf Hf O O Hf O Hf Hf Hf Yb O O O O O O Yb O Yb O O O O O Yb Yb Yb Yb Yb", "tags": "11101000101010011001111111101001000111111101001000110011101000000100001011211122222121222121112122121111212211212121222222112212221211111211211211111111111111111111", "positions_angstrom": [[3.479, 1.963, 9.869], [2.764, 7.6, 9.756], [8.307, 6.401, 12.256], [7.817, 4.798, 7.987], [0.118, 4.35, 12.232], [1.522, 1.25, 6.236], [5.402, 3.393, 7.73], [4.64, 0.647, 6.367], [6.455, 0.313, 12.81], [2.52, 8.545, 5.416], [3.908, 4.996, 9.704], [1.077, 5.396, 6.717], [4.272, 0.602, 9.412], [9.558, 6.74, 7.948], [8.636, 4.002, 6.831], [9.675, 1.056, 9.571], [9.664, 9.802, 13.707], [3.071, 0.876, 6.122], [10.462, 2.067, 8.59], [9.656, 10.043, 12.067], [1.47, 5.567, 10.285], [7.55, 6.695, 9.739], [4.4, 9.18, 12.606], [0.355, 4.529, 10.695], [5.327, 0.048, 10.492], [9.99, 0.941, 11.247], [5.722, 9.721, 11.854], [1.106, 8.886, 6.134], [6.62, 8.399, 11.457], [4.436, 5.568, 5.735], [0.708, 10.421, 5.673], [0.879, 3.06, 9.789], [4.964, 9.688, 5.734], [10.241, 6.297, 6.529], [1.336, 2.779, 5.631], [7.08, 0.864, 14.225], [2.961, 6.154, 10.468], [3.944, 3.68, 18.22], [1.986, 10.361, 14.645], [5.63, 5.493, 13.286], [0.424, 0.216, 14.258], [9.479, 4.885, 9.92], [2.011, 4.146, 6.263], [5.797, 7.065, 13.748], [1.316, 8.785, 7.76], [4.153, 4.334, 8.215], [1.16, 1.016, 11.234], [5.995, 3.208, 6.206], [0.04, 7.7, 5.751], [4.352, 5.691, 7.356], [9.716, 8.302, 14.291], [9.16, 2.118, 11.891], [7.597, 3.036, 6.1], [9.241, 5.176, 5.861], [2.962, 10.161, 9.355], [2.138, 2.232, 10.777], [7.088, 6.83, 11.293], [9.753, 3.099, 7.572], [6.045, 0.64, 15.468], [5.626, 4.54, 5.341], [3.855, 8.33, 7.655], [4.02, 8.399, 6.025], [4.667, 7.1, 5.289], [5.421, 1.825, 5.602], [1.115, 1.322, 7.781], [5.957, 5.634, 11.662], [2.792, 3.655, 7.616], [5.012, 0.698, 7.952], [2.661, 8.774, 8.677], [3.067, 4.83, 5.221], [2.579, 3.189, 11.938], [8.626, 5.834, 8.917], [8.371, 10.408, 14.485], [4.04, 0.389, 17.914], [2.235, 2.082, 23.778], [9.348, 2.363, 16.686], [3.881, 9.877, 19.545], [4.376, 2.942, 15.609], [7.485, 8.48, 23.351], [2.233, 5.893, 22.255], [0.485, 8.481, 23.353], [0.485, 3.229, 23.353], [7.485, 7.006, 21.963], [0.741, 4.897, 18.373], [0.484, 9.731, 21.768], [7.573, 10.15, 18.167], [0.485, 1.758, 21.963], [5.736, 7.334, 23.777], [0.485, 4.481, 21.77], [3.822, 7.636, 13.615], [9.233, 9.774, 23.724], [1.436, 3.194, 15.711], [1.986, 8.612, 18.963], [2.301, 8.768, 14.452], [9.234, 2.082, 23.776], [9.218, 4.992, 14.803], [3.985, 8.479, 23.354], [7.484, 1.757, 21.962], [5.117, 1.661, 16.87], [5.734, 5.893, 22.255], [2.131, 6.036, 15.703], [5.997, 5.4, 16.843], [0.259, 7.263, 17.249], [9.23, 0.624, 20.138], [2.234, 7.333, 23.779], [7.547, 7.369, 18.716], [5.734, 0.644, 22.252], [9.234, 7.332, 23.778], [3.753, 6.446, 17.982], [2.173, 5.868, 20.199], [3.982, 4.479, 21.772], [0.136, 3.719, 19.777], [7.484, 9.73, 21.767], [0.644, 6.928, 19.222], [3.983, 9.729, 21.77], [2.243, 0.434, 20.193], [2.232, 9.774, 23.727], [2.234, 0.644, 22.253], [0.485, 7.007, 21.964], [9.235, 0.645, 22.252], [5.734, 2.084, 23.778], [5.734, 4.525, 23.729], [4.363, 7.761, 15.805], [9.502, 5.771, 20.114], [7.484, 3.229, 23.353], [3.985, 1.757, 21.964], [3.306, 6.547, 12.0], [3.984, 7.006, 21.967], [7.482, 4.48, 21.77], [2.232, 4.524, 23.73], [3.968, 5.126, 19.47], [9.235, 5.894, 22.254], [7.037, 9.163, 19.748], [5.846, 5.565, 20.009], [7.368, 7.87, 16.103], [0.457, 10.182, 19.556], [0.723, 1.639, 16.758], [9.234, 4.523, 23.726], [9.823, 8.477, 19.472], [8.513, 1.519, 18.33], [5.735, 9.775, 23.726], [7.767, 5.318, 19.154], [5.769, 7.343, 17.183], [3.985, 3.229, 23.354], [7.565, 3.895, 15.954], [5.272, 8.443, 18.983], [7.593, 2.401, 14.254], [2.93, 0.967, 14.028], [0.723, 2.075, 18.735], [8.592, 5.108, 17.423], [1.889, 10.481, 16.293], [0.282, 5.13, 16.25], [5.7, 0.183, 20.174], [3.896, 4.924, 16.326], [8.748, 3.297, 19.46], [10.092, 0.015, 17.676], [6.878, 4.803, 14.021], [4.223, 5.007, 13.938], [6.812, 2.433, 17.624], [2.881, 3.04, 13.991], [8.669, 3.908, 12.895], [2.368, 7.957, 16.615], [8.128, 6.874, 14.307], [8.984, 8.597, 17.262]]}, "structure_after_r2SCAN": {"cell_angstrom": [10.5, 10.5, 29.0], "elements": "O O O O O Si O Si O O O O Si O Si O Si O Si O O O O Si O Si Si Si O Si O O O Si O Si Si O Si Si O O Si O O Si O Si O O O O O O O Si Si O O O O Si O O O O O O Si O O Si O O O O Hf O Hf Hf Hf Hf O O O O O O O Hf O O O O O O Hf O Hf Hf O O O O O O Hf O O O O Hf O Hf O O O Hf O Hf O O O O Hf O O O O O Hf Hf Hf O O Hf Hf O O Hf O Hf Hf Hf Yb O O O O O O Yb O Yb O O O O O Yb Yb Yb Yb Yb", "tags": "11101000101010011001111111101001000111111101001000110011101000000100001011211122222121222121112122121111212211212121222222112212221211111211211211111111111111111111", "positions_angstrom": [[3.456, 1.996, 9.763], [2.763, 7.602, 9.738], [8.345, 6.61, 12.103], [7.817, 4.798, 7.987], [0.197, 4.412, 12.202], [1.522, 1.25, 6.236], [5.402, 3.393, 7.73], [4.64, 0.647, 6.367], [6.496, 0.318, 12.823], [2.52, 8.545, 5.416], [3.913, 4.997, 9.695], [1.077, 5.396, 6.717], [4.269, 0.629, 9.393], [9.558, 6.74, 7.948], [8.636, 4.002, 6.831], [9.696, 1.024, 9.553], [9.686, 9.959, 13.747], [3.071, 0.876, 6.122], [10.462, 2.067, 8.59], [9.69, 10.122, 12.107], [1.448, 5.59, 10.141], [7.556, 6.794, 9.612], [4.394, 9.213, 12.511], [0.378, 4.557, 10.649], [5.336, 0.206, 10.508], [10.026, 0.974, 11.212], [5.72, 9.807, 11.817], [1.106, 8.886, 6.134], [6.618, 8.533, 11.305], [4.436, 5.568, 5.735], [0.708, 10.421, 5.673], [0.85, 3.084, 9.738], [4.964, 9.688, 5.734], [10.241, 6.297, 6.529], [1.336, 2.779, 5.631], [7.091, 0.998, 14.193], [2.944, 6.15, 10.418], [4.171, 3.723, 17.967], [2.076, 10.519, 14.444], [5.681, 5.592, 13.089], [0.444, 0.399, 14.279], [9.429, 4.894, 9.978], [2.011, 4.146, 6.263], [5.826, 7.155, 13.569], [1.316, 8.785, 7.76], [4.153, 4.334, 8.215], [1.194, 1.068, 11.2], [5.995, 3.208, 6.206], [0.04, 7.7, 5.751], [4.352, 5.691, 7.356], [9.731, 8.471, 14.395], [9.221, 2.197, 11.793], [7.597, 3.036, 6.1], [9.241, 5.176, 5.861], [2.988, 10.15, 9.37], [2.144, 2.284, 10.683], [7.1, 6.983, 11.15], [9.753, 3.099, 7.572], [6.071, 0.917, 15.444], [5.626, 4.54, 5.341], [3.855, 8.33, 7.655], [4.02, 8.399, 6.025], [4.667, 7.1, 5.289], [5.421, 1.825, 5.602], [1.115, 1.322, 7.781], [5.999, 5.753, 11.475], [2.792, 3.655, 7.616], [5.012, 0.698, 7.952], [2.661, 8.774, 8.677], [3.067, 4.83, 5.221], [2.593, 3.361, 11.726], [8.626, 5.834, 8.917], [8.403, 10.568, 14.532], [4.141, 0.554, 17.697], [2.376, 2.208, 23.439], [9.379, 2.476, 16.407], [4.01, 10.005, 19.272], [4.34, 3.072, 15.404], [7.626, 8.605, 23.012], [2.375, 6.019, 21.916], [0.626, 8.606, 23.014], [0.626, 3.355, 23.014], [7.626, 7.132, 21.624], [0.876, 5.063, 18.03], [0.625, 9.857, 21.429], [7.738, 10.283, 17.888], [0.627, 1.884, 21.624], [5.877, 7.46, 23.438], [0.626, 4.607, 21.431], [3.812, 7.666, 13.513], [9.374, 9.899, 23.385], [1.448, 3.378, 15.446], [2.12, 8.731, 18.666], [2.319, 8.923, 14.244], [9.375, 2.208, 23.438], [9.256, 5.136, 14.587], [4.127, 8.605, 23.015], [7.625, 1.882, 21.624], [5.114, 1.995, 16.83], [5.875, 6.019, 21.916], [2.272, 6.245, 15.356], [6.104, 5.522, 16.543], [0.386, 7.41, 16.96], [9.392, 0.775, 19.824], [2.376, 7.458, 23.44], [7.642, 7.48, 18.451], [5.875, 0.77, 21.913], [9.376, 7.458, 23.439], [3.874, 6.513, 17.739], [2.292, 5.949, 19.882], [4.124, 4.605, 21.433], [0.306, 3.868, 19.431], [7.625, 9.856, 21.428], [0.757, 7.067, 18.924], [4.124, 9.855, 21.43], [2.361, 0.566, 19.875], [2.373, 9.9, 23.388], [2.375, 0.77, 21.914], [0.626, 7.133, 21.625], [9.376, 0.77, 21.913], [5.876, 2.209, 23.438], [5.875, 4.651, 23.39], [4.431, 7.895, 15.613], [9.649, 5.917, 19.798], [7.626, 3.354, 23.014], [4.126, 1.883, 21.625], [3.26, 6.554, 11.947], [4.125, 7.132, 21.628], [7.624, 4.606, 21.431], [2.373, 4.65, 23.391], [4.103, 5.205, 19.197], [9.376, 6.019, 21.915], [7.175, 9.282, 19.426], [5.958, 5.692, 19.712], [7.383, 8.03, 15.88], [0.586, 10.315, 19.217], [0.764, 1.758, 16.411], [9.375, 4.648, 23.387], [9.962, 8.62, 19.144], [8.596, 1.686, 18.064], [5.876, 9.9, 23.387], [7.903, 5.444, 18.876], [5.851, 7.451, 16.967], [4.126, 3.354, 23.015], [7.662, 4.01, 15.748], [5.38, 8.588, 18.691], [7.634, 2.519, 14.057], [2.91, 1.124, 13.697], [0.842, 2.238, 18.383], [8.728, 5.26, 17.162], [2.096, 10.677, 16.084], [0.401, 5.332, 15.925], [5.846, 0.316, 19.865], [4.008, 5.087, 16.043], [8.924, 3.452, 19.175], [10.232, 0.146, 17.356], [6.939, 4.903, 13.799], [4.298, 5.091, 13.765], [6.914, 2.665, 17.486], [2.898, 3.201, 13.779], [8.698, 4.001, 12.712], [2.445, 8.156, 16.38], [8.127, 6.97, 14.149], [9.111, 8.773, 16.862]]}, "run_times": ["melt and quench of 2 cells with the learned potential PET-MAD, 64 runs (164 atoms): 2,050 to 5,884 s each on 4 vCPUs (AMD EPYC, Intel Xeon).", "r²SCAN relaxation in VASP, 128 runs (164 atoms): 921 to 14,231 s each on 16 vCPUs (AMD EPYC, Intel Xeon).", "HSE06 single point in VASP, 4 runs (164 atoms): 1,206 to 1,840 s each on 16 vCPUs (AMD EPYC)."]}